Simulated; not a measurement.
{"formula": "Y2AgSe", "space_group": "Cmcm", "property": "relaxed structure and formation energy", "method": {"name": "r²SCAN", "program": "dft", "known_error": "On compounds other than oxides and halides in our tests, it missed measured formation enthalpies by 0.06 eV per atom and volumes by 1.6% on average. Its competing phases and elements may have used any of our builds. Put on one zero, their energies agreed within 0.13 meV per atom in nine of ten, but about one magnetic run in fifty ended in another state."}, "notes": ["A learned potential took the relaxation's first steps, and DFT finished it. No distortion of lower symmetry was looked for, except any that an order of spins or orbitals brings, so the crystal may be unstable against one.", "The hull is built from a list of measured and predicted phases of these elements, in the same method. Most of those were relaxed by a learned potential and then loosely by DFT, which in a few left the potential's cell as it was.", "In our tests the cohesive energies of 22 transition metals missed by 0.4 eV per atom on average, and a compound carries its elements' errors in proportion.", "The states at the Fermi level are averaged over about 0.1 eV.", "A label such as Y1 counts that element's sites, in the structure's order.", "The formation energy is relative to hcp Y (ferromagnetic in r²SCAN, unlike the real metal; the moments lower that metal by about 40 meV per Y atom), fcc Ag and trigonal Se.", "Our list of phases has no other structure of this formula, so none was compared."], "structure": {"cell": {"a": 4.06, "b": 23.256, "c": 4.156}, "sites": [["Y", "4c", 0, 0.07, 0.25], ["Y", "4c", 0, 0.3173, 0.25], ["Ag", "4c", 0, 0.4576, 0.25], ["Se", "4c", 0, 0.1936, 0.25]], "relaxed_in": "r²SCAN", "before_relaxation": {"source": "a calculated one from the Alexandria database", "space_group": "Cmcm", "cell": {"a": 4.078, "b": 23.323, "c": 4.18}, "sites": [["Y", "4c", 0, 0.0704, 0.25], ["Y", "4c", 0, 0.3166, 0.25], ["Ag", "4c", 0, 0.4574, 0.25], ["Se", "4c", 0, 0.1936, 0.25]]}}, "values": {"formation_energy_eV_per_atom": -1.181, "energy_above_hull_meV_per_atom": 0, "cohesive_energy_eV_per_atom": 4.59, "band_gap_eV": 0.0, "states_at_fermi_level_per_eV_per_atom": 0.5, "unenhanced_sommerfeld_coefficient_mJ_per_K2_per_mol_of_atoms": 1.18, "density_g_per_cm3": 6.17, "volume_Å3_per_atom": 24.53, "magnetic_order": "none", "dimensions_of_bonding": 3, "is_polar": false, "nearest_neighbours_Å": {"Ag–Ag": 2.87, "Y–Se": 2.88}, "neighbours": {"Y1": "1 Se at 2.88 Å and 6 Ag (4 at 2.97 and 2 at 3.31 Å)", "Y2": "5 Se (1 at 2.88 and 4 at 2.92 Å) and 1 Ag at 3.26 Å", "Ag": "2 Ag at 2.87 Å and 7 Y (4 at 2.97, 1 at 3.26 and 2 at 3.31 Å)", "Se": "6 Y (2 at 2.88 and 4 at 2.92 Å) [SeY₆ octahedron, angles 85 to 95°]"}, "shortest_distances_of_other_pairs_Å": {"Y–Y": 3.86}, "lowest_mixture_of_other_formulas": [{"formula": "Y6AgSe5", "space_group": "C2/m", "share_of_atoms": 0.6, "formation_energy_eV_per_atom": -1.74, "structure_is_from": "Alexandria"}, {"formula": "YAg", "space_group": "Pm-3m", "share_of_atoms": 0.4, "formation_energy_eV_per_atom": -0.323, "structure_is_from": "the Materials Project"}], "energy_above_that_mixture_meV_per_atom": -7}, "notes_on_the_results": {"notes": ["Through its 1 Se, Y1 shares corners with 5 Y (Y–Se–Y 85 to 180°). Through its 5 Se, Y2 shares edges with 8 Y, and corners with 9 Y (Y–Se–Y 85 to 180°). That count leaves out Ag.", "The relaxed crystal is itself among the listed phases, one from Alexandria.", "No lower state came from starting with parallel or opposed spins. The first, coarse run had moments, which died in the relaxation."]}, "run_times": {"relaxation_and_ground_state": ["The learned potential PET-MAD, first guess at the structure, which DFT may not use (8 atoms): 17 s on 4 vCPUs (AMD EPYC).", "r²SCAN single point, 10 runs (8 atoms): from 11 s (243 k-points, light settings) to 56 s (243 k-points, spin-polarised, light settings) on 4 vCPUs (AMD EPYC), summing to 4.0 min.", "r²SCAN single point, 4 runs (16 atoms, spin-polarised, light settings): from 17 s (100 k-points) to 35 s (144 k-points) on 16 vCPUs (AMD EPYC), summing to 1.7 min.", "r²SCAN relaxation, 3 runs (8 atoms, 5 steps): from 14 s (480 k-points) to 22 s (243 k-points, spin-polarised) on 16 vCPUs (AMD EPYC), summing to 54 s.", "r²SCAN single point with band energies (8 atoms, 240 k-points, bands at 254 k-points): 16 s on 16 vCPUs (AMD EPYC).", "Together these used 63 vCPU-minutes."]}}